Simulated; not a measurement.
{"material": "amorphous SiO₂/largely crystalline HfO₂ with an oxide layer of 50% Ho and 50% W", "family": "dipole layers between amorphous silica and largely crystalline hafnia", "design": {"dopant": "W", "codopant": "Ho", "share": 50}, "added_cations_1e14_per_cm2": {"Ho": 3.63, "W": 3.63}, "method": "Learned potentials made this structure. NEP89 quenched the two films, and PET-MAD relaxed them, and then, with every mass set to 25 u, melted the middle of the stack at 5000 K, held it at 3200 K for 4.5 ps, cooled it to 1400 K in 9 ps and then to 100 K, and relaxed it. r²SCAN in our DFT code at 500 eV (PAW, Γ point, dipole correction) then relaxed it for up to 12 steps, towards 0.12 eV/Å. Atoms tagged 0 stayed where the potentials put them, and those tagged 2 moved as one body. The undoped stacks' and crystalline oxides' values were calculated beforehand in our DFT code, with the same PAW files. A threshold shift is the vacuum step of a blank, which is the same stack with a layer of HfO₂, less this stack's. The learned potential is poor for open 4f shells, so it melted Y in place of Ho, and only the DFT relaxation tells the two apart. There Ho is trivalent, with its 4f electrons held in the core, so their levels are left out of the gap.", "check_against_measurements": "This method missed its check: for six elements, differences between mean shifts were 0.32 V off, where 0.25 was allowed and predicting no change gives 0.44. That supports a large change's direction, and not its size. The other quantities are unchecked. No measured shift was compared for Ho. No measured shift was compared for W.", "limits": "There is no silicon channel, gate metal or fixed charge, and the layer was put at the interface by hand. The potentials have no explicit long-range electrostatics. PET-MAD's energies favour large dipoles more than r²SCAN's do, so it probably exaggerates differences between layers. The slab's free faces can set its gap. The melt's height is fixed by an assumed volume for each oxide, which the added thickness mostly repeats.", "note": "This is one small glass. Its step scatters from glass to glass by 0.6 to 1.2 V, depending on the layer, so only the mean of many is a prediction. A state's shares are as our DFT code divides it among the atoms, and another division would give other shares.", "caution": "Some of these results are doubtful; see the notes after them.", "zero_of_the_shifts": "The blank only adds HfO₂ to HfO₂, which should shift nothing, yet its vacuum step lies 0.26 ± 0.05 V from that of the stack with no layer, for an unknown cause. So the zero of these shifts is unsure by about that much, and those from the blank were mostly more negative than the measured ones. This layer's mean shift is negative from the blank and positive from the stack with no layer, so the calculation doesn't show which way it moves a threshold.", "threshold_shift_of_all_cells_V": {"mean": -0.226, "standard_error": 0.082, "cells": 126, "mean_from_the_stack_with_no_layer": 0.037}, "r2SCAN": {"vacuum_step_hafnia_less_silica_eV": -1.206, "slab_gap_eV": 3.251, "highest_filled_state_shares": {"O": 0.95, "Si": 0.0, "Hf": 0.05, "Ho": 0.0, "W": 0.0}, "lowest_empty_state_shares": {"O": 0.39, "Si": 0.01, "Hf": 0.03, "Ho": 0.01, "W": 0.56}, "threshold_shift_V": 0.458, "largest_force_left_eV_per_angstrom": 0.097, "dopants": {"Ho": {"effective_coordination_number": 5.38, "oxygen_bond_angstrom": 2.251, "share_of_its_oxygens_on_Si": 0.36, "share_of_its_oxygens_on_Hf": 0.45}, "W": {"effective_coordination_number": 4.21, "oxygen_bond_angstrom": 1.805, "share_of_its_oxygens_on_Si": 0.28, "share_of_its_oxygens_on_Hf": 0.39}}, "Si_O_Si_bridges": 42, "oxygens_on_one_Si": 12, "O_O_bonds": 0}, "structure_from_the_learned_potentials": {"cell_angstrom": [10.5, 10.5, 30.0], "elements": "O Si Si O Si Si O O O O O O O O Si Si O Si O O Si O Si O O O O O O O O O Si Si Si Si O Si O O O O O O O O O Si Si Si O O Si O Si Si Si O O Si O Si O O O O O O O O Si O O O O Hf O Hf Hf O O Hf O O Hf O O O O O O O O O Hf O O O O Hf Hf O Hf Hf Hf O O Hf O Hf O O Hf Hf Hf O Hf O Hf Hf O Hf O O O O O O O O O O O O Hf O O Hf O O Hf Hf O O Ho O Ho O O O O O O O O O O W O Ho Ho O O W O O W W O O", "tags": "00111101010010011110101010000111100000111001111110000100010111100000100121211221211121122222111212121221122221222221121211111112212111122221121211111111111111111111111111", "positions_angstrom": [[3.792, 8.636, 7.729], [7.759, 6.128, 5.996], [9.756, 1.19, 9.559], [6.915, 1.742, 12.599], [10.492, 8.759, 9.0], [0.909, 8.129, 11.891], [2.529, 9.743, 5.8], [4.226, 4.86, 9.893], [0.84, 8.974, 7.603], [9.618, 7.42, 8.915], [9.82, 1.981, 8.131], [0.315, 0.647, 6.111], [0.868, 8.658, 10.372], [5.934, 2.507, 5.705], [5.158, 8.145, 8.47], [5.684, 2.663, 13.089], [8.632, 3.712, 12.044], [3.221, 1.04, 9.145], [5.0, 2.854, 16.535], [5.305, 6.587, 8.088], [1.603, 2.736, 10.876], [7.894, 6.068, 7.607], [4.882, 9.758, 10.842], [7.062, 10.428, 5.66], [6.205, 2.88, 9.83], [6.581, 5.103, 5.548], [7.075, 1.338, 7.858], [5.059, 8.904, 5.422], [7.426, 7.683, 5.587], [5.119, 8.334, 10.047], [2.248, 8.422, 12.643], [6.06, 0.264, 10.268], [8.062, 5.078, 11.396], [0.003, 4.905, 6.135], [1.467, 10.311, 6.884], [2.9, 5.617, 5.929], [6.392, 8.9, 7.727], [5.436, 4.038, 6.013], [4.729, 3.252, 11.947], [2.748, 8.065, 15.44], [8.601, 1.506, 10.661], [0.161, 3.307, 5.981], [8.515, 2.015, 5.809], [5.625, 6.522, 14.801], [10.127, 8.681, 12.841], [0.566, 1.589, 10.442], [2.906, 2.382, 10.006], [8.471, 2.094, 12.19], [6.072, 1.425, 9.126], [7.073, 1.446, 6.239], [10.377, 5.223, 7.734], [4.625, 1.343, 8.437], [3.629, 8.592, 6.093], [6.455, 5.058, 11.15], [6.535, 8.962, 6.088], [9.963, 1.967, 6.511], [4.356, 5.309, 8.352], [4.219, 0.369, 16.154], [9.2, 5.596, 5.414], [5.367, 3.986, 10.641], [3.459, 10.351, 10.231], [4.017, 1.939, 15.624], [9.63, 10.121, 9.2], [1.372, 5.433, 5.461], [4.016, 4.548, 5.342], [2.956, 5.472, 7.554], [5.168, 4.098, 7.628], [2.117, 0.875, 7.958], [3.078, 5.69, 12.846], [3.246, 7.139, 5.521], [9.157, 5.873, 8.586], [9.414, 1.703, 13.436], [4.252, 7.476, 24.658], [2.381, 8.255, 18.438], [0.755, 10.29, 24.613], [9.341, 5.638, 17.098], [4.215, 8.981, 21.005], [0.754, 3.671, 23.123], [4.255, 8.922, 23.136], [9.246, 4.132, 18.796], [6.006, 5.086, 22.642], [0.181, 2.791, 18.14], [7.798, 6.362, 20.719], [6.52, 1.413, 20.222], [4.254, 3.67, 23.126], [7.598, 4.714, 16.114], [6.939, 0.215, 16.267], [6.006, 10.335, 22.652], [0.754, 5.036, 24.598], [7.752, 10.29, 24.613], [7.756, 5.037, 24.598], [2.504, 5.084, 22.642], [7.974, 3.829, 21.034], [0.689, 6.585, 16.732], [8.856, 0.184, 17.366], [7.752, 2.232, 24.654], [9.739, 1.332, 19.44], [7.752, 7.477, 24.657], [9.097, 6.656, 15.024], [6.003, 6.332, 24.228], [2.492, 7.878, 20.449], [4.252, 2.23, 24.656], [0.754, 8.924, 23.139], [2.429, 4.597, 20.433], [7.416, 2.928, 19.38], [2.505, 2.556, 22.841], [9.504, 7.809, 22.847], [7.754, 8.923, 23.137], [9.503, 10.336, 22.657], [5.893, 10.094, 20.404], [6.003, 7.809, 22.845], [2.503, 10.337, 22.654], [9.503, 6.331, 24.228], [9.502, 1.089, 24.238], [2.504, 6.332, 24.228], [0.801, 9.099, 20.956], [9.619, 5.29, 20.548], [0.754, 2.232, 24.653], [9.686, 10.175, 20.521], [6.003, 1.085, 24.235], [5.933, 7.091, 19.192], [7.901, 7.712, 19.173], [9.598, 6.567, 18.913], [9.401, 9.453, 15.687], [1.178, 6.297, 20.486], [3.746, 6.29, 20.315], [0.604, 3.845, 21.046], [9.503, 2.557, 22.843], [4.258, 10.288, 24.61], [4.892, 1.828, 14.207], [4.255, 5.036, 24.599], [7.809, 9.23, 20.909], [9.41, 9.282, 18.733], [7.75, 6.99, 17.279], [5.724, 5.555, 20.551], [9.505, 5.084, 22.641], [6.002, 2.557, 22.842], [7.753, 3.671, 23.124], [2.504, 7.81, 22.846], [4.299, 3.949, 21.005], [7.253, 5.668, 14.296], [2.504, 1.087, 24.236], [10.441, 1.25, 16.76], [0.754, 7.476, 24.657], [0.528, 2.592, 14.719], [6.454, 3.855, 13.913], [5.757, 6.042, 17.195], [1.227, 4.314, 10.645], [8.804, 5.192, 9.975], [6.918, 9.63, 18.535], [6.173, 4.428, 18.912], [1.753, 2.929, 12.512], [7.447, 8.579, 13.931], [8.001, 2.062, 17.626], [4.898, 9.382, 12.382], [0.617, 4.724, 13.941], [5.078, 8.325, 16.86], [2.329, 7.231, 16.937], [4.614, 10.463, 18.76], [6.942, 2.546, 15.782], [4.043, 7.811, 13.552], [1.859, 3.588, 18.763], [0.618, 6.501, 11.865], [5.45, 9.985, 17.233], [3.454, 5.899, 17.158], [2.503, 2.297, 15.429], [9.086, 8.348, 14.33], [1.517, 4.991, 12.442], [8.184, 6.187, 12.554], [10.328, 3.897, 16.469]]}, "structure_after_r2SCAN": {"cell_angstrom": [10.5, 10.5, 30.0], "elements": "O Si Si O Si Si O O O O O O O O Si Si O Si O O Si O Si O O O O O O O O O Si Si Si Si O Si O O O O O O O O O Si Si Si O O Si O Si Si Si O O Si O Si O O O O O O O O Si O O O O Hf O Hf Hf O O Hf O O Hf O O O O O O O O O Hf O O O O Hf Hf O Hf Hf Hf O O Hf O Hf O O Hf Hf Hf O Hf O Hf Hf O Hf O O O O O O O O O O O O Hf O O Hf O O Hf Hf O O Ho O Ho O O O O O O O O O O W O Ho Ho O O W O O W W O O", "tags": "00111101010010011110101010000111100000111001111110000100010111100000100121211221211121122222111212121221122221222221121211111112212111122221121211111111111111111111111111", "positions_angstrom": [[3.792, 8.636, 7.729], [7.759, 6.128, 5.996], [9.761, 1.2, 9.564], [6.929, 1.792, 12.615], [10.484, 8.763, 8.988], [0.967, 8.175, 11.842], [2.529, 9.743, 5.8], [4.221, 4.878, 9.891], [0.84, 8.974, 7.603], [9.604, 7.425, 8.926], [9.82, 1.981, 8.131], [0.315, 0.647, 6.111], [0.91, 8.674, 10.319], [5.934, 2.507, 5.705], [5.158, 8.145, 8.47], [5.717, 2.756, 13.062], [8.64, 3.743, 12.046], [3.221, 1.046, 9.146], [5.081, 2.965, 16.533], [5.305, 6.587, 8.088], [1.613, 2.763, 10.866], [7.894, 6.068, 7.607], [4.899, 9.777, 10.834], [7.062, 10.428, 5.66], [6.216, 2.893, 9.809], [6.581, 5.103, 5.548], [7.075, 1.338, 7.858], [5.059, 8.904, 5.422], [7.426, 7.683, 5.587], [5.115, 8.347, 10.046], [2.326, 8.461, 12.55], [6.079, 0.274, 10.255], [8.085, 5.095, 11.36], [0.003, 4.905, 6.135], [1.467, 10.311, 6.884], [2.9, 5.617, 5.929], [6.392, 8.9, 7.727], [5.436, 4.038, 6.013], [4.752, 3.308, 11.918], [2.82, 8.232, 15.347], [8.609, 1.531, 10.665], [0.161, 3.307, 5.981], [8.515, 2.015, 5.809], [5.67, 6.616, 14.724], [10.22, 8.793, 12.785], [0.574, 1.615, 10.432], [2.914, 2.392, 10.002], [8.486, 2.126, 12.192], [6.072, 1.434, 9.119], [7.073, 1.446, 6.239], [10.377, 5.223, 7.734], [4.625, 1.343, 8.437], [3.629, 8.592, 6.093], [6.485, 5.091, 11.077], [6.535, 8.962, 6.088], [9.963, 1.967, 6.511], [4.356, 5.309, 8.352], [4.239, 0.506, 16.082], [9.2, 5.596, 5.414], [5.388, 4.014, 10.605], [3.472, 10.369, 10.239], [4.052, 2.098, 15.624], [9.63, 10.128, 9.211], [1.372, 5.433, 5.461], [4.016, 4.548, 5.342], [2.956, 5.472, 7.554], [5.168, 4.098, 7.628], [2.117, 0.875, 7.958], [3.092, 5.744, 12.85], [3.246, 7.139, 5.521], [9.157, 5.873, 8.586], [9.437, 1.743, 13.43], [4.333, 7.692, 24.526], [2.427, 8.449, 18.316], [0.836, 10.506, 24.481], [9.414, 5.773, 16.992], [4.296, 9.178, 20.883], [0.835, 3.887, 22.991], [4.336, 9.138, 23.004], [9.329, 4.303, 18.678], [6.087, 5.302, 22.509], [0.266, 2.953, 18.033], [7.886, 6.562, 20.592], [6.583, 1.611, 20.076], [4.334, 3.886, 22.993], [7.638, 4.849, 16.04], [6.99, 0.392, 16.124], [6.087, 10.552, 22.519], [0.834, 5.252, 24.466], [7.832, 10.506, 24.48], [7.837, 5.253, 24.466], [2.585, 5.3, 22.51], [8.045, 4.022, 20.901], [0.768, 6.708, 16.606], [8.906, 0.342, 17.249], [7.832, 2.448, 24.522], [9.815, 1.532, 19.336], [7.832, 7.693, 24.524], [9.165, 6.78, 14.908], [6.084, 6.548, 24.096], [2.572, 8.088, 20.332], [4.333, 2.446, 24.524], [0.835, 9.14, 23.006], [2.516, 4.806, 20.29], [7.48, 3.134, 19.252], [2.585, 2.772, 22.708], [9.585, 8.025, 22.714], [7.835, 9.139, 23.005], [9.583, 10.552, 22.524], [5.978, 10.288, 20.273], [6.084, 8.025, 22.713], [2.584, 10.553, 22.521], [9.584, 6.547, 24.096], [9.583, 1.305, 24.105], [2.584, 6.548, 24.096], [0.877, 9.301, 20.828], [9.712, 5.481, 20.42], [0.835, 2.448, 24.52], [9.766, 10.372, 20.396], [6.084, 1.301, 24.103], [6.015, 7.316, 19.068], [7.994, 7.897, 19.041], [9.686, 6.746, 18.778], [9.452, 9.568, 15.617], [1.258, 6.498, 20.354], [3.826, 6.501, 20.171], [0.691, 4.051, 20.918], [9.584, 2.773, 22.71], [4.339, 10.504, 24.478], [4.911, 1.99, 14.206], [4.336, 5.252, 24.466], [7.887, 9.426, 20.777], [9.492, 9.467, 18.616], [7.827, 7.15, 17.151], [5.805, 5.775, 20.43], [9.585, 5.3, 22.508], [6.083, 2.773, 22.71], [7.833, 3.887, 22.991], [2.585, 8.026, 22.714], [4.387, 4.166, 20.87], [7.302, 5.775, 14.229], [2.584, 1.303, 24.104], [10.504, 1.395, 16.652], [0.835, 7.692, 24.525], [0.572, 2.652, 14.678], [6.494, 3.976, 13.837], [5.833, 6.224, 17.1], [1.274, 4.349, 10.62], [8.852, 5.141, 9.953], [7.019, 9.825, 18.381], [6.259, 4.653, 18.786], [1.76, 2.958, 12.497], [7.51, 8.708, 13.812], [8.063, 2.228, 17.52], [4.952, 9.444, 12.381], [0.617, 4.76, 13.884], [5.199, 8.471, 16.699], [2.392, 7.394, 16.84], [4.696, 10.584, 18.644], [6.979, 2.691, 15.703], [4.085, 7.88, 13.517], [1.928, 3.8, 18.626], [0.644, 6.553, 11.847], [5.522, 10.139, 17.1], [3.546, 6.094, 17.091], [2.543, 2.492, 15.453], [9.139, 8.478, 14.247], [1.542, 5.039, 12.41], [8.21, 6.247, 12.468], [10.365, 4.022, 16.355]]}, "notes_on_the_results": {"known_limit": "Where our DFT code holds a lanthanide's 4f shell in the core, it uses pslibrary's PAW files with an added f projector. That projector was set by agreement with VASP, so a repeat in VASP isn't wholly independent. "}, "run_times": ["melt and quench of 2 cells with the learned potential PET-MAD, 64 runs (170 atoms): 2,266 to 6,085 s each on 4 vCPUs (AMD EPYC, Intel Xeon).", "r²SCAN relaxation in our DFT code, 127 runs (170 atoms): 151 to 2,371 s each on 16 vCPUs (AMD EPYC, Intel Xeon).", "HSE06 single point in our DFT code, 4 runs (170 atoms): 523 to 592 s each on 16 vCPUs (AMD EPYC)."]}